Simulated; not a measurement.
{"formula": "ZrNi5", "space_group": "F-43m", "property": "sound speeds, the Debye temperature, and rough estimates of the thermal conductivity", "method": {"name": "Christoffel's equation for sound, starting from the crystal as relaxed in revPBE", "program": "dft", "run_in": "revPBE", "by_quantity": ["Debye temperature, longitudinal speed of sound, transverse speed of sound: revPBE, from the elastic constants"], "in_general": "The elastic constants, from strained cells in the ground state's own method, give the speeds and the Debye temperature. Cahill's model gives the conductivity of a glass, and Slack's formula a rough one for the crystal, with no scattering calculated and the anharmonicity guessed from Poisson's ratio. In our test on 51 measured crystals, with r²SCAN's elastic constants, Slack's was typically off by a factor of 2.6, either way. The ground state's own program gives the stresses. Our own scripts fit the elastic constants to them, and apply the published formulas."}, "structure": {"cell": {"a": 6.746}, "sites": [["Zr", "4a", 0, 0, 0], ["Ni", "4c", 0.25, 0.25, 0.25], ["Ni", "16e", 0.624, 0.624, 0.624]], "relaxed_in": "revPBE", "starting_structure": "a calculated one from the Materials Project"}, "values": {"longitudinal_sound_speed_of_a_polycrystal_in_km/s": 5.83, "shear_sound_speed_of_a_polycrystal_in_km/s": 3.16, "Debye_mean_of_the_sound_speeds_in_km/s": 3.52, "highest_sound_speed_in_any_direction_in_km/s": 5.92, "lowest_sound_speed_in_any_direction_in_km/s": 2.98, "acoustic_impedance_of_a_polycrystal_in_MRayl": 48.5, "Debye_temperature_from_the_elastic_constants_in_K": 449, "least_lattice_thermal_conductivity_at_300_K_by_Cahill's_model_in_W/(m_K)": 1.07, "lattice_thermal_conductivity_at_300_K_by_Slack's_formula_in_W/(m_K)": null}, "notes_on_the_results": {"notes": ["Sound, from the elastic constants by the DFT code's revPBE: in a polycrystal 5.83 km/s lengthwise and 3.16 in shear, from a bulk modulus of 172 GPa, a shear modulus of 83.1 GPa and a density of 8.32 g/cm³. Its acoustic impedance is 48.5 MRayl.", "The three waves' speeds in km/s are 5.70, 3.29 and 3.29 along a. Over all directions they range from 2.98 to 5.92.", "Debye temperature: 449 K, from a mean speed of 3.52 km/s, which is over the single crystal's directions and weights the slowest waves most.", "Cahill's model gives 1.07 W/(m K) at 300 K for the conductivity that its lattice would have as a glass, which is roughly the least that it could have.", "In revPBE it is a metal, whose electrons carry and scatter heat, so Slack's estimate is left out."]}, "run_times": {"this_calculation": ["revPBE relaxation in a fixed cell for the elastic constants, 3 runs (6 atoms, 14×14×14 k-mesh, spin-polarised): from 44 s (3 steps) to 2.3 min (4 steps) on 16 vCPUs (AMD EPYC), summing to 4.9 min."]}}